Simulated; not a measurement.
{"formula": "TlH4Cl", "space_group": "C2/m", "property": "relaxed structure and formation energy", "method": {"name": "r²SCAN+rVV10", "program": "our DFT code", "known_error": "On layered crystals in our tests, it missed measured formation enthalpies by 0.08 eV per atom and volumes by 1.9% on average. Its competing phases and elements may have used any of our builds. Put on one zero, their energies agreed within 0.13 meV per atom in nine of ten, but about one magnetic run in fifty ended in another state."}, "notes": ["The values with spin–orbit coupling rest on a further run, with no atom moved. All the others leave it out. In our tests on six compounds, our DFT code and VASP differed by 0.01 eV per atom on average in the coupling's effect on the formation energy.", "The hull is built from a list of measured and predicted phases of these elements, in the same method. Most of those were relaxed by a learned potential and then loosely by DFT, which in a few left the potential's cell as it was.", "Without spin–orbit coupling, which lowers free atoms of Tl, Pb, Bi and Po, the cohesive energy is too high.", "The formation energy leaves out zero-point energy, which matters with so much hydrogen.", "A label such as H1 counts that element's sites, in the structure's order.", "The formation energy is relative to hcp Tl, H₂ molecules and Cl₂ molecules.", "Our list of phases has no other structure of this formula, so none was compared.", "Without spin–orbit coupling, the gap in r²SCAN+rVV10 of a halide of Tl or Pb is typically about 10% too narrow.", "With spin–orbit coupling a gap in r²SCAN+rVV10 is usually too narrow, so it needn't be nearer the real one than the gap without."], "structure": {"cell": {"a": 11.122, "b": 4.378, "c": 4.421, "beta": 112.39}, "sites": [["Tl", "2a", 0, 0, 0], ["H", "4i", 0.2334, 0, 0.7206], ["H", "4i", 0.2822, 0, 0.8928], ["Cl", "2d", 0, 0.5, 0.5]], "relaxed_in": "r²SCAN+rVV10", "before_relaxation": {"source": "a calculated one from the Alexandria database", "space_group": "P-1", "cell": {"a": 4.383, "b": 4.406, "c": 6.326, "alpha": 95.45, "beta": 97.55, "gamma": 90.1}, "sites": [["Tl", "1a", 0, 0, 0], ["H", "2i", 0.2287, 0.7874, 0.4879], ["H", "2i", 0.2905, 0.703, 0.5823], ["Cl", "1e", 0.5, 0.5, 0]]}}, "values": {"formation_energy_eV_per_atom": -0.349, "energy_above_hull_meV_per_atom": 59, "cohesive_energy_eV_per_atom": 2.52, "band_gap_eV": 3.28, "gap_is_direct": false, "least_direct_gap_eV": 3.3, "density_g_per_cm3": 4.07, "volume_Å3_per_atom": 16.59, "magnetic_order": "none", "formation_energy_with_spin_orbit_eV_per_atom": -0.319, "band_gap_with_spin_orbit_eV": 2.88, "least_direct_gap_with_spin_orbit_eV": 2.88, "dimensions_of_bonding": 2, "is_polar": false, "nearest_neighbours_Å": {"H–H": 0.75, "H–Cl": 2.85, "Tl–Cl": 3.11}, "neighbours": {"Tl": "4 Cl at 3.11 Å [TlCl₄ square]", "H1": "1 H at 0.75 Å", "H2": "1 H at 0.75 Å", "Cl": "2 H at 2.85 Å and 4 Tl at 3.11 Å"}, "lowest_mixture_of_other_formulas": [{"formula": "H2", "space_group": "I4/mmm", "share_of_atoms": 0.667, "formation_energy_eV_per_atom": -0.004, "structure_is_from": "the Materials Project"}, {"formula": "TlCl", "space_group": "Pm-3m", "share_of_atoms": 0.333, "formation_energy_eV_per_atom": -1.214, "structure_is_from": "the Materials Project"}], "energy_above_that_mixture_meV_per_atom": 59}, "notes_on_the_results": {"notes": ["DFT reaches this structure both by itself and after a learned potential has taken the relaxation's first steps. No distortion of lower symmetry was looked for, except any that an order of spins or orbitals brings, so the crystal may be unstable against one.", "The crystal's relaxation began in space group P-1 with 6 atoms in the primitive cell, and ended within 0.03 Å of the higher symmetry of space group C2/m.", "Through its 4 Cl, Tl shares edges with 4 Tl, and corners with 4 Tl (Tl–Cl–Tl 180°).", "The strongest bonds, judged by their lengths, form layers and separate H₂ groups, and the shortest contact between those is H–H at 2.59 Å. That joins two of one kind of part, and not parts of different kinds.", "No moments survive from a start with parallel spins.", "The band gap is indirect, from the zone-boundary point k = (0, 0, 0.5) to the zone-boundary point k = (0.5, 0.5, 0). The least direct gap lies at the zone-boundary point k = (0.5, 0.5, 0). Here k is in the reciprocal axes of the conventional cell."]}, "run_times": {"relaxation_and_ground_state": ["The learned potential PET-MAD, first guess at the structure, which DFT may not use (6 atoms): 17 s on 4 vCPUs (AMD EPYC).", "Our DFT code, r²SCAN+rVV10 single point, 3 runs (6 atoms): from 6 s (60 k-points) to 11 s (84 k-points, spin-polarised) on 4 vCPUs (Intel Xeon), summing to 26 s.", "Our DFT code, r²SCAN+rVV10 relaxation, 3 runs (6 atoms): from 5 s (96 k-points, 4 steps) to 18 s (420 k-points, 7 steps) on 16 vCPUs (Intel Xeon), summing to 33 s.", "Our DFT code, r²SCAN+rVV10 relaxation, 2 runs (6 atoms): 12 s (80 k-points, 6 steps) and 19 s (60 k-points, 9 steps) on 4 vCPUs (Intel Xeon).", "Our DFT code, r²SCAN+rVV10 single point with band energies, 2 runs (6 atoms, 100 k-points): 7 s (bands at 148 k-points) and 8 s (bands at 29 k-points) on 4 vCPUs (Intel Xeon).", "Our DFT code, r²SCAN+rVV10+SOC single point with band energies (6 atoms, 60 k-points, bands at 8 k-points): 9 s on 4 vCPUs (Intel Xeon).", "Our DFT code, r²SCAN+rVV10+SOC single point with band energies (6 atoms, 60 k-points, with a search for the band edges over many further k-points): 10 s on 16 vCPUs (Intel Xeon).", "Together these used 18 vCPU-minutes."]}}